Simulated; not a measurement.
{"formula": "BiRhS", "space_group": "P2_13", "property": "point defect", "of": {"defect": "interstitial H"}, "method": {"name": "r²SCAN supercell at one k-point, searched from several starting structures in PBEsol, corrected for its size, and set against HSE06's band edges", "program": "VASP 6.6.1, with our DFT code for the band edges and the permittivity, and pydefect 0.10.1 for the correction", "known_error": "Hydrogen's levels were 0.07 eV from measured ones on average in eight semiconductors; formation energies were 0.5 eV off for Schottky and Frenkel pairs, nearly all in halides, and a like calculation of neutral oxygen vacancies was 0.8 eV off."}, "notes": ["Charges from +1 to −1 were calculated, in a supercell of 48 atoms whose images lie 10.7 Å apart. There, at one mean-value k-point, away from Γ, VASP relaxed twelve defect structures with PBEsol, and then, with r²SCAN, the best at each charge that the defect held. A relaxation stops, often at its first step in the second functional, once it is predicted to gain under 4 meV more in the first or 8 meV in the second, and that gain is counted. One that runs out of steps may have up to 50 meV left. The size correction (after Kumagai and Oba) uses a static permittivity of 32.", "This method can miss carriers that trap themselves on low-spin Co in its oxides, so it may miss one on Rh here, and a shallow level may in truth be deep.", "H₂ is taken as no richer than at 1000 K and 1 bar, and all else is at 0 K. Steam and hydrogen's other gaseous compounds are counted only as solids at 0 K, so in a crystal that hydrogen reduces easily the true formation energy is higher.", "Only its likeliest places were calculated, so a lower one may have been missed. Only the nearest neighbours are listed, so longer bonds may be left out.", "The remaining notes are on the crystal's structure and ground state.", "Without spin–orbit coupling, the gap in r²SCAN of a compound of Pb, Bi or Po can be far wider than the real one, as it is in PbTe and Bi₂Te₃.", "With spin–orbit coupling a gap in r²SCAN is usually too narrow, so it needn't be nearer the real one than the gap without."], "structure": {"cell": {"a": 6.183}, "sites": [["Bi", "4a", 0.3723, 0.3723, 0.3723], ["Rh", "4a", 0.0205, 0.0205, 0.0205], ["S", "4a", 0.6185, 0.6185, 0.6185]], "relaxed_in": "r²SCAN", "starting_structure": "a calculated one from the Materials Project"}, "values": {"host_band_gap_eV": 0.94, "stable_charges": [1, 0], "transition_levels": [{"charges": "+1/0", "above_valence_band_eV": 0.93, "below_conduction_band_eV": 0.01, "kind": "shallow donor"}], "formation_energy_with_fermi_level_at_valence_band_top_eV": {"+1": 0.89, "0": 1.82}, "formation_energy_with_fermi_level_in_mid_gap_eV": 1.36, "growth_for_these_energies": {"favours_the_defect": "most", "chemical_potentials_from_elements_at_0_K_eV": {"H": -0.71}, "in_equilibrium_with": ["H₂ gas at 1000 K and 1 bar"]}}, "ground_state": {"method": "r²SCAN", "program": "our DFT code", "energy_above_hull_meV_per_atom": 0, "magnetic_order": "none"}, "notes_on_the_results": {"notes": ["Aligned by the mean electrostatic potential, HSE06's valence-band top lies 0.30 eV below r²SCAN's, and its conduction-band bottom 0.05 eV above r²SCAN's, whose gap is 0.60 eV with the supercell's settings. These values leave out spin–orbit coupling, which narrows the ground state's gap by 0.14 eV. Unless it is said below, a deep level stays put while those edges move, so its depth changes by that edge's shift.", "The level (+1/0) is shallow: no deeper state of its electron was found by a search that began in PBEsol, and a hydrogen-like model with a calculated band mass of 0.66 free-electron masses binds it by under 0.01 eV.", "At a charge of +1, it has 1 Rh at 1.59 Å."]}, "run_times": {"this_property": ["Our DFT code, HSE06 single point with band energies (12 atoms, 54 k-points, bands at 4 k-points): 71 s on 16 vCPUs (AMD EPYC).", "Our DFT code, HSE06 single point (12 atoms, 54 k-points): 29 s on 16 vCPUs (AMD EPYC).", "Our DFT code, r²SCAN single point with band energies (12 atoms, 5×5×5 k-mesh, bands at 4 k-points): 12 s on 4 vCPUs (AMD EPYC).", "Our DFT code, r²SCAN DFPT Γ-point phonons, permittivity and Born charges with their ground state (12 atoms, 5×5×5 k-mesh, further k-points of its own for the field's response): 50 s on 16 vCPUs (AMD EPYC).", "pydefect, finite-size charge corrections, 12 runs: 2 s each on 4 vCPUs (Intel Xeon), summing to 24 s.", "Its runs, timed or not, include those on the perfect crystal, and any on an element, but not those behind its hull of competing phases."]}}